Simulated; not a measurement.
{"formula": "U2SnS6", "space_group": "C2/m", "property": "magnetic ground state among collinear orders", "method": {"name": "r²SCAN+rVV10", "program": "dft", "known_error": "On compounds of Ce, Yb and the actinides in our tests, it told rightly whether a magnet has a net moment or is an antiferromagnet in 29 of 41, and gave moments to 30 of 43 that have no magnetic order. Its competing phases and elements may have used any of our builds. Put on one zero, their energies agreed within 0.13 meV per atom in nine of ten, but about one magnetic run in fifty ended in another state."}, "notes": ["The moments are spins alone, and a site's is that within a sphere whose radius is about 0.4 of its atom's shortest bond.", "The values with spin–orbit coupling rest on a further run, with no atom moved and the spins started along c. All the others leave it out. A small change in an actinide's spin doesn't show that the coupling matters little.", "A partly filled 5f shell has several states in r²SCAN, and a calculation can end in one that is up to 0.1 eV per atom above the lowest, with another gap and another ranking of the magnetic orders.", "The moments on uranium are the spins alone, without the orbital moment, which opposes the spin and is usually as large or larger. The real moments on uranium, and their order, may be quite different, or they may vanish.", "r²SCAN puts the filled 5f levels of uranium too high and the empty ones too low, so the real gap may be much wider than r²SCAN's.", "With spin–orbit coupling a gap in r²SCAN+rVV10 is usually too narrow, so it needn't be nearer the real one than the gap without."], "caution": "Some of these results are doubtful; see the notes after them.", "structure": {"cell": {"a": 6.991, "b": 11.689, "c": 7.188, "beta": 116.85}, "sites": [["U", "4g", 0, 0.1696, 0], ["Sn", "2c", 0, 0, 0.5], ["S", "4i", 0.2156, 0, 0.2473], ["S", "8j", 0.2148, 0.176, 0.7827]], "relaxed_in": "r²SCAN+rVV10", "starting_structure": "a calculated one from the Alexandria database"}, "values": {"magnetic_order": "antiferromagnetic", "kind_of_order_is_decided_in_this_method": false, "net_moment_μB_per_formula_unit": 0.0, "site_moments_μB": {"U": [1.26, -1.26]}, "with_spin_orbit": {"sizes_of_spin_moments_μB": {"U": 1.12}}, "without_it_on_the_same_k_points": {"sizes_of_spin_moments_μB": {"U": 1.26}}, "list_of_orders_from_another_structure_or_filling": [{"order": "the ground state's order (spins opposed in all of the U–U pairs at 3.95 Å, all at 3.98 Å and none at 6.69 Å)", "energy_meV_per_magnetic_atom": -16.8}, {"order": "spins opposed in all of the U–U pairs at 3.95 Å, all at 3.98 Å and all at 6.69 Å", "energy_meV_per_magnetic_atom": -16.1}, {"order": "spins opposed in none of the U–U pairs at 3.95 Å, all at 3.98 Å and none at 6.69 Å", "energy_meV_per_magnetic_atom": -15.2}, {"order": "spins opposed in none of the U–U pairs at 3.95 Å, all at 3.98 Å and all at 6.69 Å", "energy_meV_per_magnetic_atom": -14.7}, {"order": "parallel spins", "energy_meV_per_magnetic_atom": 0}]}, "ground_state": {"method": "r²SCAN+rVV10", "program": "dft", "energy_above_hull_meV_per_atom": 152}, "notes_on_the_results": {"notes": ["By their coarse meshes of k-points, the list's energies can be several meV off.", "The runs in the list of orders had another structure, spin state or filling of the orbitals than the ground state, so their energies don't measure the coupling of its spins.", "Spins are opposed in all of the U–U pairs at 3.97 Å.", "This is the lowest state found from 14 collinear starts. The list's distances and energies, per U, are from rougher runs with fewer k-points, on the structure relaxed from parallel spins. With the two compared states relaxed and with the full k-points, this state lies 213 meV per U below parallel spins. The list leaves out further states, from −10.0 up.", "Its orders lie further apart than couplings of spins could put them, mostly by their fillings of the 5f orbitals, so the order is in doubt."]}}